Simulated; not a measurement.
{"formula": "K2OsO4", "space_group": "C2/m", "property": "magnetic ground state among collinear orders", "method": {"name": "r²SCAN", "program": "dft", "known_error": "On insulators without a U in our tests, it told rightly whether a magnet has a net moment or is an antiferromagnet in 124 of 135, missed measured ordered moments by 0.4 μB on average, and gave an order to 9 of 22 that really have none. Its competing phases and elements may have used any of our builds. Put on one zero, their energies agreed within 0.13 meV per atom in nine of ten, but about one magnetic run in fifty ended in another state."}, "notes": ["The moments are spins alone, and a site's is that within a sphere whose radius is about 0.4 of its atom's shortest bond. That holds only a third to three quarters of a 4d or 5d ion's spin.", "A label such as O1 counts that element's sites, in the structure's order.", "The values with spin–orbit coupling rest on a further run, with no atom moved and the spins started along c. All the others leave it out.", "With spin–orbit coupling a gap in r²SCAN is usually too narrow, so it needn't be nearer the real one than the gap without.", "The magnetic orders were compared without spin–orbit coupling, which is strong on Os, and can change which is lowest."], "caution": "Some of these results are doubtful; see the notes after them.", "values": {"magnetic_order": "antiferromagnetic", "kind_of_order_is_decided_in_this_method": false, "net_moment_μB_per_formula_unit": 0.0, "site_moments_μB": {"Os": [0.67, -0.67], "O1": [0.18, -0.18], "O2": [0.16, -0.16], "O3": [0.19, -0.19]}, "with_spin_orbit": {"sizes_of_spin_moments_μB": {"Os": 0.66, "O": 0.18}}, "without_it_on_the_same_k_points": {"sizes_of_spin_moments_μB": {"Os": 0.67, "O": 0.18}}, "list_of_orders": [{"order": "the ground state's order (spins opposed in all of the Os–Os pairs at 4.20 Å, half at 4.77 Å and all at 7.19 Å)", "energy_meV_per_magnetic_atom": -7.6}, {"order": "spins opposed in all of the Os–Os pairs at 4.20 Å, half at 4.77 Å and none at 7.19 Å", "energy_meV_per_magnetic_atom": -7.6}, {"order": "spins opposed in all of the Os–Os pairs at 4.20 Å, all at 4.77 Å and all at 7.19 Å", "energy_meV_per_magnetic_atom": -6.9}, {"order": "spins opposed in all of the Os–Os pairs at 4.20 Å, all at 4.77 Å and none at 7.19 Å", "energy_meV_per_magnetic_atom": -5.9}, {"order": "parallel spins", "energy_meV_per_magnetic_atom": 0}]}, "structure": {"cell": {"a": 12.447, "b": 6.027, "c": 7.526, "beta": 116.05}, "sites": [["K", "4i", 0.012, 0, 0.2365], ["K", "4i", 0.3439, 0, 0.2478], ["Os", "4i", 0.3246, 0, 0.7731], ["O", "4i", 0.1653, 0, 0.6239], ["O", "4i", 0.413, 0, 0.639], ["O", "8j", 0.1423, 0.2567, 0.0744]], "relaxed_in": "r²SCAN", "starting_structure": "a calculated one, made by putting other elements into a structure from the Materials Project or the Crystallography Open Database and relaxing it with the learned potential PET-OMat"}, "ground_state": {"method": "r²SCAN", "program": "dft", "energy_above_hull_meV_per_atom": 64}, "notes_on_the_results": {"notes": ["A second start reached a lower form with another magnetic state, so the kind of order isn't decided.", "By their coarse meshes of k-points, the list's energies can be several meV off.", "Started from a learned potential's guess instead, DFT relaxes the crystal into another form, with space group C2/m and 18.02 Å³ per atom, which is 10 meV per atom lower. That form has no moments.", "The crystal lies 64 meV per atom above another structure of this formula, one from our own calculations in space group Amm2.", "Spins are opposed in all of the Os–Os pairs at 4.20 Å and in half at 4.77 Å. The spins form (110) layers 1.9 to 3.4 Å apart, two up and two down.", "This is the lowest state found from 13 collinear starts. The list's distances and energies, per Os, are from rougher runs with fewer k-points, on the structure relaxed from parallel spins. With the full k-points, and relaxed only where that promised a gain, this state lies 7.6 meV per Os below parallel spins. Relaxing this order promised next to no gain, so its structure is the one to which the parallel start relaxed. The list leaves out further states, from −4.7 up.", "Without a U, the gap in r²SCAN of a compound with moments on an open d shell can be several times too narrow."]}}